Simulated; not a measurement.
{"formula": "PdCrBr6", "space_group": "C2/m", "property": "band gap", "method": {"name": "HSE06, without phonons or spin–orbit coupling", "program": "dft", "known_error": "In our tests on 44 magnetic insulators of 3d metals, HSE06 missed the measured gap, mostly an edge of absorption, by 0.7 eV on average, and was usually too wide."}, "notes": ["Whether the gap is direct is judged in the zone of the magnetic cell, which is twice as large as the crystal's primitive cell and folds its bands.", "HSE06 can hold up moments and open a false gap in a compound that is really a metal, as many with one d electron or a mixed valence are.", "The remaining notes are on the crystal's structure and ground state.", "r²SCAN+U+rVV10 can choose the wrong magnetic order, or give one to a crystal that really has none."], "values": {"band_gap_eV": 1.33, "gap_type": "indirect", "least_direct_gap_eV": 1.37, "sizes_of_the_largest_moments_within_atomic_spheres_μB": {"Cr": 2.91, "Br": 0.35}}, "structure": {"cell": {"a": 6.828, "b": 11.085, "c": 6.497, "beta": 116.11}, "sites": [["Pd", "2a", 0, 0, 0], ["Cr", "2d", 0, 0.5, 0.5], ["Br", "4i", 0.3259, 0, 0.7669], ["Br", "8j", 0.2286, 0.1564, 0.2615]], "relaxed_in": "r²SCAN+U+rVV10 (U = 1 eV on Cr)", "starting_structure": "a calculated one from the Alexandria database"}, "ground_state": {"method": "r²SCAN+U+rVV10", "program": "dft", "energy_above_hull_meV_per_atom": 104, "band_gap_eV": 0.41, "magnetic_order": "antiferromagnetic"}, "run_times": {"this_property": ["HSE06 single point with band energies (16 atoms, 18 k-points, bands at 11 k-points, spin-polarised): 84 s on 16 vCPUs (Intel Xeon)."]}}